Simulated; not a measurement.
{"formula": "RbTlCeF6", "space_group": "P4_2nm", "property": "spin–orbit splittings at the band edges", "method": {"name": "r²SCAN with spin–orbit coupling", "program": "dft", "known_error": "In our tests on 11 semiconductors with no atom heavier than tellurium, r²SCAN's split-off energies were typically 5% under the measured ones (in Carrier and Wei, arXiv:cond-mat/0403409), while its gaps are usually too narrow, and its spin splittings have had only one test against measurement (Sakano et al., arXiv:1205.3005)."}, "notes": ["The bands, and so the gap, were made self-consistent with spin–orbit coupling, with no atom moved.", "Coordinates of k are in the reciprocal axes of the conventional cell.", "The remaining notes are on the crystal's structure and ground state.", "Without spin–orbit coupling, the gap in r²SCAN of a halide of Tl or Pb is typically about 10% too narrow."], "structure": {"cell": {"a": 5.833, "c": 12.234}, "sites": [["Rb", "2a", 0, 0, 0], ["Tl", "2a", 0, 0, 0.328], ["Ce", "2a", 0, 0, 0.6661], ["F", "4c", 0.174, 0.174, 0.534], ["F", "4c", 0.1762, 0.1762, 0.7982], ["F", "4c", 0.236, 0.236, 0.1686]], "relaxed_in": "r²SCAN", "starting_structure": "a calculated one from the Alexandria database"}, "values": {"r²SCAN_gap_without_the_coupling_eV": 2.25, "r²SCAN_gap_with_the_coupling_eV": 2.16, "valence_top_at": "near k = (0.33, 0.33, 0.5)", "conduction_bottom_at": "near k = (0.33, 0.33, 0)", "valence_spin_splitting_meV": 31, "conduction_spin_splitting_meV": 0}, "ground_state": {"method": "r²SCAN", "program": "dft", "energy_above_hull_meV_per_atom": 59, "magnetic_order": "none"}, "notes_on_the_results": {"notes": ["Without the coupling, neither edge is a threefold level that lies clear of the other bands, so no split-off energy is given.", "Spins at the valence edge: the band's two branches lie 31 meV apart. The edge is a valley away from the k-points at which time reversal makes them meet, so it has no linear coefficient.", "Spins at the conduction edge: the band's two branches lie within 1 meV of each other. The edge is a valley away from the k-points at which time reversal makes them meet, so it has no linear coefficient."]}, "run_times": {"this_property": ["r²SCAN+SOC single point with band energies (18 atoms, 32 k-points, with a search for the band edges over many further k-points): 91 s on 16 vCPUs (AMD EPYC)."]}}